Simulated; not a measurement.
{"material": "amorphous C₆₆Si₃₄ at 2.555 g/cm³", "family": "covalent amorphous films", "design": {"base": "C", "second": "Si", "second_percent": 34, "third": null, "third_percent": 0, "fourth": null, "fourth_percent": 0, "packing": 93}, "nominal_atomic_percent": {"C": 66.0, "Si": 34.0}, "method": "One cell of this glass, which learned potentials quenched from the melt and DFT then relaxed. One cell's values scatter about the glass's. Springs hindered gas molecules from forming while it was hot, and where there is Si they also hinder any O from bonding to C or H. The density is an input. So fast a quench leaves far more dangling bonds than a real film has, and the composition may really crystallise or unmix. VASP then calculated the cells in r²SCAN+rVV10 at one k-point, without spin. A cell counts as relaxed if no force is over 0.15 eV/Å. A learned potential proposes how the ions follow a strain or a field, and directions in which it slides are pinned. That can leave one cell's modulus a fifth too high. The moduli are Voigt's averages, an upper bound. Neighbours are counted within 0.4 Å of the sum of their covalent radii but not across four-membered rings, and their means are over the atoms other than hydrogen. The mean bond length averages each kind of bond's median, and leaves out bonds to hydrogen. The formation energy is from the elements' crystals and molecules, whose runs had their own cutoff and k-meshes, with no correction. The electrons' responses are plain r²SCAN's. The spectrum is of independent electrons on a finer mesh, with the empty bands raised by HSE06's shift. The index is at 633 nm, from ε∞ in a finite field, with that spectrum's dispersion. A defect's absorption can pull a cell's index below √ε∞.", "check_against_measurements": {"summary": "Against measurements on deposited films, at their measured densities, this method's mean error, and its root-mean-square error in a change, were: Young's modulus 15% high and 31% (9 cases, and 4 with no value); index 31% high and 76% (10 cases, and 7 with no value); dielectric constant κ 4% low and 23% (13 cases, and 1 with no value). Over amorphous materials of all sorts, they were 1% high and 2% for 50 bond lengths, and 1% high and 13% for 53 coordination numbers. The index did no better than predicting no change. No formation energy or thermal conductivity was compared.", "properties": {"Young's modulus": {"bar": "missed, with an error in a change of 31%, against a bar of 22% and 143% for predicting no change", "least_change_taken_as_resolved": "37%"}, "dielectric constant κ": {"bar": "missed, with an error in a change of 23%, against a bar of 15% and 40% for predicting no change", "least_change_taken_as_resolved": "27%"}, "mean bond length": {"bar": "missed, with an error in a change of 2.7% among films, against a bar of 2% and 22% for predicting no change", "least_change_taken_as_resolved": "4%"}, "mean coordination number": {"bar": "missed, with an error in a change of 13% (15% among films), against a bar of 10% and 69% for predicting no change", "least_change_taken_as_resolved": "17%"}}, "failed": {"refractive index": "an error in a change of 76%, against a bar of 3.5% and 18% for predicting no change"}}, "atoms_in_the_cell": {"C": 66, "Si": 34}, "density_g_per_cm3": 2.555, "youngs_modulus_gpa": 234.003, "mean_coordination": 3.54, "mean_bond_length_angstrom": 1.792, "formation_energy_ev_per_atom": 0.425, "pressure_gpa": -2.584, "bulk_modulus_gpa": 130.151, "shear_modulus_gpa": 97.473, "hse06_gap_between_levels_at_gamma_ev": 0.483, "failures": ["It gave no response to a field. Its gap in r²SCAN is under 0.25 eV, which is too narrow for a finite field."], "structure_from_the_learned_potential": {"cubic_cell_side_angstrom": 10.434, "positions_angstrom": {"C": [[8.084, 0.927, 9.988], [4.332, 10.184, 1.534], [3.906, 6.363, 5.141], [6.022, 4.632, 4.101], [4.508, 1.293, 4.491], [5.186, 9.14, 1.122], [4.732, 6.695, 3.861], [0.677, 6.478, 4.571], [2.011, 5.15, 10.217], [8.489, 4.916, 3.699], [0.394, 10.24, 4.272], [6.378, 2.235, 5.522], [3.213, 9.217, 4.986], [1.811, 0.888, 7.012], [3.778, 9.017, 3.612], [3.206, 3.064, 0.493], [3.951, 0.766, 0.672], [7.769, 3.908, 7.077], [7.889, 8.752, 8.588], [5.843, 5.71, 1.809], [3.265, 1.84, 1.241], [6.274, 0.455, 7.446], [1.956, 3.851, 0.679], [5.191, 6.765, 1.1], [2.843, 3.371, 3.002], [0.693, 6.255, 2.201], [9.645, 0.72, 4.169], [4.712, 6.757, 10.147], [3.03, 5.252, 4.579], [0.222, 9.619, 9.374], [7.514, 3.178, 5.557], [0.145, 7.137, 3.223], [5.364, 9.897, 7.889], [4.969, 0.429, 5.453], [10.372, 3.331, 5.918], [10.137, 3.749, 9.164], [5.043, 7.953, 1.841], [3.458, 0.986, 3.518], [4.32, 3.535, 10.341], [1.453, 5.247, 2.758], [7.057, 5.022, 10.028], [5.303, 2.444, 4.616], [6.051, 1.018, 6.19], [7.139, 1.632, 0.237], [4.999, 9.817, 9.313], [6.746, 4.882, 1.092], [5.622, 5.769, 3.262], [7.327, 4.286, 4.45], [3.571, 4.079, 4.014], [4.945, 3.732, 4.269], [3.145, 2.037, 2.6], [4.337, 9.696, 5.797], [4.477, 7.881, 3.145], [9.319, 9.543, 1.676], [4.576, 4.859, 7.845], [2.011, 4.126, 2.156], [4.319, 0.756, 9.689], [0.903, 7.335, 5.826], [7.118, 8.445, 9.992], [3.8, 10.157, 2.844], [9.527, 6.781, 10.306], [5.904, 9.215, 10.321], [4.531, 9.165, 7.057], [3.754, 7.965, 7.488], [9.22, 1.192, 7.287], [1.754, 5.589, 4.114]], "Si": [[8.235, 4.071, 1.969], [1.659, 2.544, 5.99], [2.06, 0.381, 4.999], [0.278, 0.012, 7.56], [7.078, 7.518, 7.096], [1.216, 4.754, 8.538], [9.855, 4.974, 5.021], [8.37, 0.012, 3.08], [8.512, 5.698, 6.778], [7.361, 1.918, 2.077], [9.764, 0.327, 0.199], [7.994, 8.515, 4.922], [1.628, 8.809, 0.089], [4.842, 6.446, 6.854], [8.444, 7.927, 1.011], [9.649, 8.059, 8.899], [8.54, 6.877, 3.255], [0.907, 6.596, 0.412], [2.737, 1.588, 8.561], [0.756, 2.444, 10.154], [9.382, 3.064, 7.627], [10.255, 8.938, 5.715], [6.46, 6.709, 9.416], [2.727, 7.697, 5.911], [9.155, 1.943, 5.448], [6.31, 3.973, 8.349], [0.21, 6.582, 7.436], [3.887, 5.177, 9.635], [8.978, 4.931, 10.233], [3.101, 3.658, 7.454], [0.425, 9.034, 2.639], [7.9, 0.273, 8.248], [3.747, 8.266, 9.387], [5.575, 2.262, 9.739]]}}, "structure_relaxed_by_dft": {"cubic_cell_side_angstrom": 10.434, "positions_angstrom": {"C": [[8.066, 0.897, 10.03], [4.349, 10.194, 1.488], [3.876, 6.395, 5.117], [6.015, 4.667, 4.149], [4.528, 1.319, 4.496], [5.217, 9.15, 1.111], [4.697, 6.7, 3.847], [0.661, 6.482, 4.559], [2.011, 5.158, 10.211], [8.484, 4.901, 3.69], [0.356, 10.179, 4.33], [6.371, 2.268, 5.564], [3.215, 9.272, 4.957], [1.803, 0.824, 7.026], [3.817, 9.057, 3.599], [3.207, 3.072, 0.458], [3.959, 0.773, 0.629], [7.787, 3.935, 7.074], [7.89, 8.739, 8.56], [5.855, 5.711, 1.82], [3.283, 1.845, 1.199], [6.283, 0.436, 7.445], [1.964, 3.845, 0.672], [5.195, 6.772, 1.097], [2.885, 3.389, 2.987], [0.664, 6.238, 2.184], [9.606, 0.691, 4.187], [4.698, 6.749, 10.152], [3.003, 5.279, 4.575], [0.208, 9.62, 9.395], [7.52, 3.197, 5.573], [0.12, 7.125, 3.231], [5.382, 9.869, 7.873], [5.015, 0.417, 5.432], [10.383, 3.331, 5.925], [10.156, 3.739, 9.19], [5.072, 7.973, 1.839], [3.664, 1.048, 3.416], [4.336, 3.533, 10.326], [1.431, 5.231, 2.751], [7.073, 5.033, 10.044], [5.283, 2.5, 4.704], [6.073, 1.002, 6.189], [7.1, 1.612, 0.266], [5.01, 9.807, 9.297], [6.738, 4.864, 1.127], [5.616, 5.783, 3.285], [7.322, 4.281, 4.445], [3.563, 4.103, 4.035], [4.922, 3.785, 4.354], [3.223, 2.069, 2.565], [4.351, 9.702, 5.779], [4.483, 7.903, 3.13], [9.323, 9.518, 1.711], [4.546, 4.857, 7.83], [2.024, 4.121, 2.152], [4.319, 0.747, 9.629], [0.88, 7.345, 5.812], [7.121, 8.406, 9.965], [3.861, 10.189, 2.811], [9.549, 6.791, 10.298], [5.915, 9.209, 10.304], [4.534, 9.159, 7.038], [3.736, 7.961, 7.475], [9.207, 1.205, 7.311], [1.734, 5.598, 4.096]], "Si": [[8.253, 4.058, 1.963], [1.671, 2.523, 5.931], [1.978, 0.365, 5.129], [0.243, 0.009, 7.596], [7.046, 7.522, 7.05], [1.216, 4.745, 8.536], [9.845, 4.954, 5.018], [8.328, 10.421, 3.106], [8.527, 5.72, 6.786], [7.338, 1.916, 2.12], [9.746, 0.31, 0.258], [7.953, 8.49, 4.909], [1.642, 8.822, 0.074], [4.82, 6.439, 6.824], [8.473, 7.91, 1.011], [9.652, 8.057, 8.883], [8.55, 6.857, 3.242], [0.92, 6.606, 0.416], [2.72, 1.554, 8.531], [0.76, 2.428, 10.195], [9.398, 3.071, 7.644], [10.198, 8.928, 5.74], [6.443, 6.679, 9.408], [2.706, 7.736, 5.881], [9.159, 1.942, 5.469], [6.311, 3.996, 8.339], [0.219, 6.578, 7.435], [3.879, 5.176, 9.634], [8.994, 4.945, 10.245], [3.08, 3.627, 7.446], [0.432, 9.02, 2.706], [7.895, 0.28, 8.281], [3.708, 8.23, 9.355], [5.585, 2.245, 9.701]]}}, "run_times": ["melt and quenches on learned NEPs in LAMMPS, and an anneal on PET-MAD-S 1.6, 6 runs (100 atoms): 4,202 to 4,921 s each on 4 vCPUs (AMD EPYC).", "r²SCAN+rVV10 relaxation in VASP, 3 runs (100 atoms): 402 to 658 s each on 16 vCPUs (AMD EPYC).", "r²SCAN response to a field in VASP, with no result: 75 s on 16 vCPUs (AMD EPYC).", "r²SCAN+rVV10 elastic constants in VASP, 3 runs (100 atoms): 1,054 to 1,380 s each on 16 vCPUs (AMD EPYC).", "HSE06 levels in VASP, 2 runs (100 atoms): 70 to 158 s each on 16 vCPUs (AMD EPYC).", "r²SCAN optical spectrum in VASP, 2 runs (100 atoms): 528 to 594 s each on 16 vCPUs (AMD EPYC).", "r²SCAN response to a field in VASP (100 atoms): 1,100 s on 16 vCPUs (Intel Xeon).", "r²SCAN+rVV10 force constants in VASP (100 atoms): 430 s on 16 vCPUs (AMD EPYC)."]}